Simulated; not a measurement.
{"formula": "GeSbF5", "space_group": "P1", "property": "band gap", "method": {"name": "HSE06, without phonons or spin–orbit coupling, but for the values that name the coupling", "program": "dft"}, "notes": ["The change that spin–orbit coupling makes to the gap is from HSE06 made self-consistent with it.", "Coordinates of k are in the reciprocal axes of the conventional cell."], "caution": "The crystal's structure or ground state is in some doubt; see the notes after the results.", "structure": {"cell": {"a": 6.023, "b": 7.17, "c": 6.193, "alpha": 108.65, "beta": 95.47, "gamma": 114.74}, "sites": [["Ge", "1a", 0, 0, 0], ["Ge", "1a", 0.4404, 0.9417, 0.5485], ["Sb", "1a", 0.1802, 0.4368, 0.7548], ["Sb", "1a", 0.7216, 0.5239, 0.2638], ["F", "1a", 0.0807, 0.7967, 0.8109], ["F", "1a", 0.0995, 0.7778, 0.3207], ["F", "1a", 0.2881, 0.2669, 0.5216], ["F", "1a", 0.3529, 0.2298, 0.067], ["F", "1a", 0.3788, 0.6653, 0.6039], ["F", "1a", 0.5446, 0.8236, 0.2991], ["F", "1a", 0.6603, 0.5635, -0.0304], ["F", "1a", 0.8514, 0.3367, 0.0856], ["F", "1a", 0.875, 0.3357, 0.5156], ["F", "1a", 0.953, 0.0806, 0.7327]], "relaxed_in": "r²SCAN+rVV10", "starting_structure": "a calculated one from the Alexandria database"}, "values": {"band_gap_eV": 5.62, "gap_type": "direct", "valence_top_at": "zone-boundary point k = (0, 0.5, 0)", "conduction_bottom_at": "zone-boundary point k = (0, 0.5, 0)", "least_direct_gap_eV": 5.62, "band_gap_with_spin_orbit_eV": 5.49, "gap_type_with_spin_orbit": "indirect", "least_direct_gap_with_spin_orbit_eV": 5.54}, "ground_state": {"method": "r²SCAN+rVV10", "program": "dft", "energy_above_hull_meV_per_atom": 35, "band_gap_eV": 4.8, "band_gap_with_spin_orbit_eV": 4.67, "magnetic_order": "none"}, "notes_on_the_results": {"notes": ["The remaining notes are on the crystal's structure and ground state.", "The crystal's relaxation moved far from the starting structure."], "on_the_method": {"known_error": "In our tests on ten ionic halides to which it gave 4 to 6 eV, HSE06 was 1.1 to 2.6 eV narrower than the measured band gap."}}, "run_times": {"this_property": ["HSE06 single point with band energies, 2 runs (14 atoms, 3×3×3 k-mesh): 12 s (bands at 2 k-points) and 22 s (bands at 9 k-points) on 16 vCPUs (AMD EPYC).", "HSE06+SOC single point with band energies (14 atoms, 3×3×3 k-mesh, bands at 2 k-points): 2.3 min on 16 vCPUs (AMD EPYC).", "Together these used 46 vCPU-minutes."]}}